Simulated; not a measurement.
{"formula": "Cs2LaBiS4", "space_group": "P2/m", "property": "Bader charges", "method": {"name": "r²SCAN+rVV10, with Bader's analysis of the density", "program": "our DFT code", "known_error": "In our tests on over 100 crystals, our DFT code's and VASP's mean charges of an element differed by 0.01 e in the median, and by about 0.3 e at most, in perchlorates, where our DFT code's match a calculation with all the electrons."}, "notes": ["Sites are numbered by element in the order of the structure's list, and are given only where an element's atoms differ by 0.05 e or more.", "A Bader charge is not an oxidation state: in a salt it's usually smaller, and in an alloy it also counts how the atoms share the space.", "Our own script averages the atoms' charges, and gives any maximum of the density on a bond between two like atoms of a non-metal or metalloid to those atoms.", "The values leave out spin–orbit coupling.", "The remaining notes are on the crystal's structure and ground state.", "Without spin–orbit coupling, the gap in r²SCAN+rVV10 of a compound of Pb, Bi or Po can be far wider than the real one, as it is in PbTe and Bi₂Te₃.", "With spin–orbit coupling a gap in r²SCAN+rVV10 is usually too narrow, so it needn't be nearer the real one than the gap without."], "values": {"mean_charges_e": {"Cs": 0.79, "La": 1.92, "Bi": 1.38, "S": -1.22}, "charges_of_unlike_sites_e": {"S1": -1.26, "S2": -1.17}, "mean_basin_volumes_Å3": {"Cs": 36.8, "La": 21.4, "Bi": 22.9, "S": 32.9}}, "structure": {"cell": {"a": 7.328, "b": 4.237, "c": 8.399, "beta": 106.92}, "sites": [["Cs", "1a", 0, 0, 0], ["Cs", "1e", 0.5, 0.5, 0], ["La", "1f", 0, 0.5, 0.5], ["Bi", "1g", 0.5, 0, 0.5], ["S", "2m", 0.2342, 0, 0.6907], ["S", "2n", 0.2734, 0.5, 0.3093]], "relaxed_in": "r²SCAN+rVV10", "starting_structure": "a calculated one from the Alexandria database"}, "ground_state": {"method": "r²SCAN+rVV10", "program": "our DFT code", "energy_above_hull_meV_per_atom": 0, "magnetic_order": "none"}, "run_times": {"this_property": ["Our DFT code, r²SCAN+rVV10 single point with Bader charges (8 atoms, 160 k-points): 47 s on 4 vCPUs (Intel Xeon)."]}}